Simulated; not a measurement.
{"formula": "Ca3MoO6", "space_group": "P2_1/c", "property": "relaxed structure and formation energy", "method": {"name": "r²SCAN", "program": "dft", "known_error": "On oxides and halides in our tests, it missed measured formation enthalpies by 0.07 eV per atom and volumes by 1% on average. Its competing phases and elements may have used any of our builds. Put on one zero, their energies agreed within 0.13 meV per atom in nine of ten, but about one magnetic run in fifty ended in another state."}, "notes": ["A learned potential took the relaxation's first steps, and DFT finished it. No distortion of lower symmetry was looked for, except any that an order of spins or orbitals brings, so the crystal may be unstable against one.", "The hull is built from a list of measured and predicted phases of these elements, in the same method. Most of those were relaxed by a learned potential and then loosely by DFT, which in a few left the potential's cell as it was.", "In our tests the cohesive energies of 22 transition metals missed by 0.4 eV per atom on average, and a compound carries its elements' errors in proportion.", "A label such as Ca1 counts that element's sites, in the structure's order.", "The formation energy is relative to fcc Ca, bcc Mo and O₂ molecules.", "The gap in r²SCAN is typically 20 to 30% too narrow, by our tests."], "values": {"formation_energy_eV_per_atom": -2.933, "energy_above_hull_meV_per_atom": 8, "cohesive_energy_eV_per_atom": 5.83, "band_gap_eV": 2.78, "gap_is_direct": false, "least_direct_gap_eV": 3.01, "density_g_per_cm3": 4.06, "volume_Å3_per_atom": 12.77, "magnetic_order": "none", "dimensions_of_bonding": 3, "is_polar": false, "nearest_neighbours_Å": {"Mo–O": 1.91, "Ca–O": 2.27}, "neighbours": {"Ca1": "6 O (2 at 2.27, 2 at 2.31 and 2 at 2.32 Å) [CaO₆ octahedron, angles 85 to 95°]", "Ca2": "8 O at 2.31 to 2.97 Å [1 more O at 3.37 Å]", "Mo": "6 O (2 at 1.91 and 4 at 1.93 Å) [MoO₆ octahedron]", "O1": "1 Mo at 1.91 Å and 4 Ca (2 at 2.27 to 2.33 and 2 at 2.68 to 2.75 Å)", "O2": "1 Mo at 1.93 Å and 4 Ca (3 at 2.32 to 2.54 and 1 at 2.97 Å)", "O3": "1 Mo at 1.93 Å and 3 Ca (2 at 2.31 and 1 at 2.37 Å)"}, "shortest_distances_of_other_pairs_Å": {"Ca–Ca": 3.21, "Ca–Mo": 3.28}, "lowest_mixture_of_other_formulas": [{"formula": "CaMoO4", "space_group": "I4_1/a", "share_of_atoms": 0.6, "formation_energy_eV_per_atom": -2.755, "structure_is_from": "the Materials Project"}, {"formula": "CaO", "space_group": "Fm-3m", "share_of_atoms": 0.4, "formation_energy_eV_per_atom": -3.219, "structure_is_from": "the Materials Project"}], "energy_above_that_mixture_meV_per_atom": 7}, "structure": {"cell": {"a": 5.513, "b": 5.811, "c": 9.677, "beta": 124.51}, "sites": [["Ca", "2a", 0, 0, 0], ["Ca", "4e", 0.2262, 0.0601, 0.7433], ["Mo", "2d", 0.5, 0, 0.5], ["O", "4e", 0.1657, 0.1753, 0.4492], ["O", "4e", 0.2607, 0.725, 0.4279], ["O", "4e", 0.3914, 0.054, 0.2753]], "relaxed_in": "r²SCAN", "before_relaxation": {"source": "a calculated one from the Alexandria database", "space_group": "P2_1/c", "cell": {"a": 5.583, "b": 5.873, "c": 9.815, "beta": 124.5}, "sites": [["Ca", "2a", 0, 0, 0], ["Ca", "4e", 0.2255, 0.0579, 0.7425], ["Mo", "2d", 0.5, 0, 0.5], ["O", "4e", 0.1648, 0.1767, 0.4489], ["O", "4e", 0.2575, 0.7246, 0.4261], ["O", "4e", 0.3925, 0.0562, 0.2749]]}}, "notes_on_the_results": {"notes": ["Through its 6 O, Ca1 shares faces with 2 Ca, edges with 4 Ca, and corners with 2 Ca (Ca–O–Ca 111°) and 6 Mo. Through its 8 O, Ca2 shares faces with 1 Ca and 1 Mo, edges with 6 Ca and 2 Mo, and corners with 7 Ca and 1 Mo. Through its 6 O, Mo shares faces with 2 Ca, edges with 4 Ca, and corners with 8 Ca.", "The crystal lies 8 meV per atom above another structure of this formula, one from Alexandria in space group R-3. That structure has a formation energy of −2.941 eV per atom and 13.8 Å³ per atom, and is listed with 20 atoms in its primitive cell. On its own mesh of k-points, that structure's gap is 3.0 eV in r²SCAN.", "No moments survive from a start with parallel spins.", "The band gap is indirect, from the zone-boundary point k = (0.5, 0, 0) to Γ. The least direct gap lies at Γ. Here k is in the reciprocal axes of the conventional cell."]}, "run_times": {"relaxation_and_ground_state": ["The learned potential PET-MAD, first guess at the structure, which DFT may not use (20 atoms): 10 s on 4 vCPUs (Intel Xeon).", "r²SCAN single point (20 atoms, 36 k-points, spin-polarised): 13 s on 4 vCPUs (AMD EPYC).", "r²SCAN single point (20 atoms, 150 k-points): 10 s on 16 vCPUs (AMD EPYC).", "r²SCAN relaxation (20 atoms, 36 k-points, 4 steps): 7 s on 16 vCPUs (AMD EPYC).", "r²SCAN single point with band energies, 2 runs (20 atoms, 36 k-points): 10 s (bands at 51 k-points) and 12 s (bands at 97 k-points) on 16 vCPUs (AMD EPYC).", "Together these used 12 vCPU-minutes."]}}